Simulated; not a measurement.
{"formula": "La2Rh3Sn", "space_group": "R-3m", "property": "orbital make-up of the electronic states", "method": {"name": "r²SCAN, with Löwdin's projections of the states", "program": "our DFT code", "known_error": "In our tests on 61 crystals, our DFT code and VASP agreed within 0.05 eV on a centre and 1 point on a share nine times in ten, but another choice of orbitals often changes a share by 10 to 60% of itself, and typically moves a centre by 0.1 eV, or by 0.3 for an early metal's d and 0.7 for a metal's p."}, "notes": ["Our DFT code projects the states on free atoms' orbitals, made orthogonal by Löwdin's method, and our own script averages over energy, so counts and shares are approximate.", "A shell's centre is the mean energy of the middle 80% of its filled states, over all its element's atoms, and its marks are the means around their 10% and 90% points. Its count includes its share of the bonds, so a formally empty shell has one too.", "Energies are from the Fermi level, and states are counted down to −12 eV, or −17 for La 5d, Sn 5s and Sn 5p. A shell may have gaps between its marks, so its centre is a mean and needn't be a level. Weight in a distant band can pull a mark far out, and the centre too.", "Densities of states are of both spins, and are converged to about 5%, except beside narrow peaks and in dips. Those at the Fermi level are averaged over about 0.1 eV, so beside a steep edge they take in its tail.", "The rest of the states lies in shells that aren't named, such as most elements' outer s, or in no orbital, as between the atoms. Most metals' empty p shells aren't projected on, so their neighbours' counts and shares take in part of that weight.", "The d shell of La is wide enough to take in part of the neighbours' states, so its weight in the filled states and at the Fermi level can be too high.", "The f shell of La is empty in the free atom, so its count is mixed in from other states, and its weight in the filled states and at the Fermi level depends much on the projection.", "These states are calculated without spin–orbit coupling, which would split Sn 5p."], "values": {"filled_shells": {"La 5d": {"electrons_per_atom": 2.1, "centre_eV": -2.67, "lower_mark_eV": -5.4, "upper_mark_eV": -0.6}, "La 4f": {"electrons_per_atom": 0.2, "centre_eV": -1.93, "lower_mark_eV": -3.6, "upper_mark_eV": -0.4}, "Rh 4d": {"electrons_per_atom": 8.4, "centre_eV": -2.4, "lower_mark_eV": -3.9, "upper_mark_eV": -1.1}, "Sn 5s": {"electrons_per_atom": 1.2, "centre_eV": -8.5, "lower_mark_eV": -9.0, "upper_mark_eV": -6.0}, "Sn 5p": {"electrons_per_atom": 2.7, "centre_eV": -3.31, "lower_mark_eV": -4.9, "upper_mark_eV": -0.8}}, "states_at_the_fermi_level_per_eV_per_atom": 0.5, "mean_states_per_eV_per_atom_in_ranges_from_the_fermi_level": {"−1.5 to 0 eV": 0.79, "−0.3 to 0 eV": 0.47, "0 to 0.3 eV": 0.52, "0 to 1.5 eV": 0.72}, "shares_at_the_fermi_level_percent": {"Rh 4d": 36, "La 5d": 29, "Sn 5p": 12, "La 4f": 5, "Sn 5s": 1, "the rest": 17}, "states_at_the_fermi_level_per_eV_per_atom_of_its_element": {"La 5d": 0.43, "La 4f": 0.073, "Rh 4d": 0.36, "Sn 5s": 0.032, "Sn 5p": 0.37}}, "structure": {"cell": {"a": 5.86, "c": 12.397}, "sites": [["La", "6c", 0, 0, 0.3674], ["Rh", "9d", 0.5, 0, 0.5], ["Sn", "3a", 0, 0, 0]], "relaxed_in": "r²SCAN", "starting_structure": "a calculated one from the Alexandria database"}, "ground_state": {"method": "r²SCAN", "program": "our DFT code", "energy_above_hull_meV_per_atom": 18, "magnetic_order": "none"}, "notes_on_the_results": {"notes": ["Within 1.5 eV of the Fermi level the density of states, per eV and atom and averaged over about 0.1 eV, is highest (1.86) at −1.45 eV. Within 1.5 eV of the Fermi level it is lowest (0.44) at −0.25 eV."]}, "run_times": {"this_property": ["Our DFT code, r²SCAN single point with density of states (6 atoms, 8×8×8 k-mesh, 14×14×14 k-mesh for the density of states): 15 s on 16 vCPUs (AMD EPYC)."]}}